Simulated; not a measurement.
{"formula": "Mg2Si", "space_group": "Fm-3m", "property": "surface energy and band edges", "of": {"face": "(1 1 0)", "termination": "half a plane of Mg2Si, with Mg2Si at 2.24 Å beneath it as cut"}, "method": {"name": "r²SCAN on a slab, with HSE06 for the band edges that are marked so", "program": "dft", "known_error": "In our tests on ten faces, ionisation energies were on average 0.4 eV off in HSE06 and 0.8 in r²SCAN, and up to 1.1 and 1.7 too low (MgO), and seven faces' affinities 0.3 and 0.4 eV off on average, and up to 0.9 and 1.2; the surface energy is untested."}, "notes": ["The cut leaves half of one plane on each side, and a face that ends in a whole plane can have very different values.", "The cut breaks 17.6 Mg–Mg (3.17 Å) and 14.1 Mg–Si (2.74 Å) bonds per nm², for the two new faces together.", "The Mg–Mg pairs were taken for bonds by their distances alone. Here those atoms are at most weakly bonded to each other, so those pairs are better read as contacts.", "The slab is bare and stoichiometric. A learned potential (PET-OMat) chose its cut and starting positions, from which r²SCAN relaxed it, with its middle held. A reconstruction may have been missed."], "caution": "The crystal's structure or ground state is in some doubt; see the notes after the results.", "structure": {"cell": {"a": 6.338}, "sites": [["Mg", "8c", 0.25, 0.25, 0.25], ["Si", "4a", 0, 0, 0]], "relaxed_in": "r²SCAN", "starting_structure": "a measured one from the Crystallography Open Database", "slab": {"atoms": 60, "thickness_A": 22.4, "surface_cell": {"a": 4.48, "b": 12.68, "gamma": 90.0}}}, "values": {"surface_energy_J_per_m2": 0.86, "ionisation_energy_eV": 3.81, "electron_affinity_eV": 3.36, "ionisation_energy_hse06_eV": 3.91, "electron_affinity_hse06_eV": 3.35, "gap_at_face_eV": 0.44, "tensile_surface_stress_averaged_over_directions_N_per_m": 0.4, "outer_atoms_move_out_from_slab_middle_A": {"Mg": -0.12, "Si": 0.02}}, "ground_state": {"method": "r²SCAN", "program": "dft", "energy_above_hull_meV_per_atom": 0, "magnetic_order": "none"}, "notes_on_the_results": {"notes": ["Another cut of this face gives 0.9 J/m².", "The remaining notes are on the crystal's structure and ground state.", "In r²SCAN, a gap as narrow as this crystal's is often half the real one, or less."]}, "run_times": {"this_property": ["The learned potential PET-OMat, first guess at the structure, which DFT may not use (3 atoms): 10 s on 4 vCPUs (Intel Xeon).", "The learned potential PET-OMat, screening and relaxations of candidate slabs, 3 runs (at most 128 atoms): from 29 s (1 face) to 94 s (8 faces) on 16 vCPUs (AMD EPYC), summing to 2.9 min.", "r²SCAN relaxation in a fixed cell (12 atoms, 25 k-points, cell with vacuum, 4 steps): 13 s on 4 vCPUs (AMD EPYC).", "r²SCAN relaxation in a fixed cell, 6 runs (cell with vacuum): from 5 s (18 atoms, 25 k-points, 2 steps) to 70 s (60 atoms, 10 k-points, 3 steps) on 16 vCPUs (AMD EPYC), summing to 3.2 min.", "r²SCAN relaxation in a fixed cell (42 atoms, 10 k-points, cell with vacuum, 3 steps): 7 s on one H100 GPU.", "r²SCAN single point, 10 runs: from 3 s (3 atoms, 525 k-points) to 7.9 min (42 atoms, 21 k-points, cell with vacuum) on 4 vCPUs, summing to 10 min.", "r²SCAN single point, 6 runs (cell with vacuum): from 8 s (30 atoms, 8 k-points) to 45 s (60 atoms, 21 k-points) on 16 vCPUs (AMD EPYC), summing to 2.0 min.", "r²SCAN single point with band energies, 4 runs (cell with vacuum): from 5 s (18 atoms, 49 k-points, bands at 16 k-points) to 87 s (60 atoms, 21 k-points, bands at 21 k-points) on 16 vCPUs (AMD EPYC), summing to 2.6 min.", "r²SCAN single point with band energies, 2 runs (3 atoms, bands at 1 k-point): 1 s (6×6×6 k-mesh) and 1 s (7×7×7 k-mesh) on 4 vCPUs (AMD EPYC).", "HSE06 single point with band energies (3 atoms, 6×6×6 k-mesh, bands at 1 k-point): 5 s on 16 vCPUs (Intel Xeon).", "HSE06 single point, 4 runs (cell with vacuum): from 59 s (12 atoms, 16 k-points) to 19 min (42 atoms, 8 k-points) on 16 vCPUs (AMD EPYC), summing to 33 min.", "Together these used 12 vCPU-hours and 7 s of an H100.", "These runs were for 4 cuts of its faces together."]}}